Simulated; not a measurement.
{"formula": "Li2Mo2O5(SeO3)2", "space_group": "Pmn2_1", "property": "a calculation that gave no result", "of": "relaxed structure and ground state", "method": {"name": "optB86b-vdW", "program": "VASP 6.6.1", "in_general": "The crystal is relaxed with density functional theory in VASP, a plane-wave PAW code, using optB86b-vdW, a nonlocal van der Waals functional, with spin. DFT starts from a learned potential's guess (PET-MAD or PET-OMat) where that lies near the starting structure, and from the starting structure too where the guess goes far. A few collinear magnetic orders are tried wherever a moment survives, and the relaxation keeps the starting symmetry unless such an order lowers it. All this is at 0 K, for perfectly ordered crystals, without zero-point energy, spin–orbit coupling or a Hubbard U. VASP gives the energies, forces and stresses, and our own optimiser moves the atoms and the cell, with the stress corrected for the finite cutoff."}, "notes": ["Its times may leave out other runs that it had begun."], "structure": {"relaxed_in": null, "starting_structure": "a measured one from the Crystallography Open Database", "before_relaxation": {"space_group": "Pmn2_1", "cell": {"a": 8.269, "b": 16.655, "c": 19.232}, "sites": [["Li", "2a", 0, 0.0016, 0], ["Li", "2a", 0, 0.0117, 0.4862], ["Li", "2a", 0, 0.4912, 0.2506], ["Li", "2a", 0, 0.4953, 0.7346], ["Li", "4b", 0.216, 0.3392, 0.4954], ["Li", "4b", 0.223, 0.1666, 0.2443], ["Li", "4b", 0.234, 0.6741, 0.4864], ["Li", "4b", 0.235, 0.838, 0.2448], ["Mo", "4b", 0.2011, 0.8625, 0.5733], ["Mo", "4b", 0.2022, 0.8428, 0.0637], ["Mo", "4b", 0.2037, 0.0024, 0.8477], ["Mo", "4b", 0.2042, 0.6478, 0.8172], ["Mo", "4b", 0.2061, 0.4896, 0.0961], ["Mo", "4b", 0.2066, 0.3508, 0.8149], ["Se", "2a", 0, 0.0107, 0.2245], ["Se", "2a", 0, 0.1726, 0.8814], ["Se", "2a", 0, 0.2366, 0.3904], ["Se", "2a", 0, 0.2642, 0.6385], ["Se", "2a", 0, 0.2661, 0.1167], ["Se", "2a", 0, 0.4655, 0.9284], ["Se", "2a", 0, 0.5183, 0.4701], ["Se", "2a", 0, 0.6584, 0.1257], ["Se", "2a", 0, 0.7058, 0.6767], ["Se", "2a", 0, 0.7807, 0.3693], ["Se", "2a", 0, 0.7983, 0.9206], ["Se", "2a", 0, 0.9834, 0.6806], ["O", "2a", 0, 0.0039, 0.7673], ["O", "2a", 0, 0.0078, 0.8986], ["O", "2a", 0, 0.1024, 0.2551], ["O", "2a", 0, 0.1826, 0.6853], ["O", "2a", 0, 0.2693, 0.8493], ["O", "2a", 0, 0.274, 0.0322], ["O", "2a", 0, 0.3126, 0.4442], ["O", "2a", 0, 0.4021, 0.7925], ["O", "2a", 0, 0.4801, 0.0161], ["O", "2a", 0, 0.4916, 0.1455], ["O", "2a", 0, 0.5989, 0.7867], ["O", "2a", 0, 0.613, 0.4939], ["O", "2a", 0, 0.7242, 0.8604], ["O", "2a", 0, 0.7544, 0.0942], ["O", "2a", 0, 0.7878, 0.6239], ["O", "2a", 0, 0.8003, 0.2857], ["O", "2a", 0, 0.8915, 0.0326], ["O", "2a", 0, 0.9177, 0.5523], ["O", "4b", 0.1546, 0.1971, 0.1355], ["O", "4b", 0.1548, 0.2505, 0.578], ["O", "4b", 0.1555, 0.2572, 0.3317], ["O", "4b", 0.1561, 0.7279, 0.7305], ["O", "4b", 0.1567, 0.4736, 0.5182], ["O", "4b", 0.1572, 0.616, 0.0809], ["O", "4b", 0.157, 0.9625, 0.2691], ["O", "4b", 0.159, 0.4019, 0.92], ["O", "4b", 0.1586, 0.7119, 0.3798], ["O", "4b", 0.1604, 0.1331, 0.8372], ["O", "4b", 0.1613, 0.92, 0.6756], ["O", "4b", 0.162, 0.7701, 0.9706], ["O", "4b", 0.1678, 0.9822, 0.4151], ["O", "4b", 0.1704, 0.0925, 0.5247], ["O", "4b", 0.1696, 0.4099, 0.2693], ["O", "4b", 0.1714, 0.065, 0.0435], ["O", "4b", 0.1712, 0.5716, 0.2944], ["O", "4b", 0.172, 0.4907, 0.6656], ["O", "4b", 0.1996, 0.873, 0.1486], ["O", "4b", 0.2009, 0.7931, 0.5076], ["O", "4b", 0.217, 0.902, 0.8334], ["O", "4b", 0.2223, 0.6094, 0.8992], ["O", "4b", 0.2358, 0.2891, 0.7452], ["O", "4b", 0.2369, 0.3889, 0.0828]]}}, "notes_on_the_results": {"notes": ["It was stopped before it finished."]}, "run_times": {"this_calculation": ["The learned potential PET-MAD, first guess at the structure, which DFT may not use (204 atoms): 54 s on 4 vCPUs (Intel Xeon).", "VASP, optB86b-vdW single point (204 atoms, 4 k-points, spin-polarised, light settings): 6.1 h on 32 vCPUs (AMD EPYC).", "The learned potential PET-OMat, finite-difference Hessian to precondition DFT's relaxation (204 atoms): 3.0 min on 4 vCPUs (AMD EPYC).", "VASP, optB86b-vdW relaxation, unfinished (204 atoms, 4 k-points): 10 h on 32 vCPUs (AMD EPYC).", "Together these used 515 vCPU-hours."]}}